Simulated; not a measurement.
{"formula": "Li2CuCoF6", "space_group": "P2_1/c", "property": "altermagnetism and spin splitting", "method": {"name": "r²SCAN+U (U = 2.3 eV on Co)", "program": "dft", "known_error": "Its classing of a given order agreed with a second analysis for all 137 antiferromagnets in our tests, and r²SCAN overstated the largest splitting by 40% in the one metal that we set against photoemission (Yang et al., arXiv:2405.12575)."}, "notes": ["These values belong to the calculated collinear order, which may well not be the real one, and another order would have others.", "In the calculated order, spins are opposed in all of the Co–Cu pairs at 3.60 Å and in none at 3.94 Å. The real crystal's pattern can be another.", "The remaining notes are on the crystal's structure and ground state.", "r²SCAN+U can choose the wrong magnetic order, or give one to a crystal that really has none."], "caution": "The crystal's structure or ground state is in some doubt; see the notes after the results.", "values": {"is_altermagnet": true, "largest_spin_moment_within_a_sphere_μB": 2.62, "wave_type": "d", "mean_splitting_in_the_top_1_eV_of_filled_states_eV": 0.011, "mean_splitting_in_the_bottom_1_eV_of_empty_states_eV": 0.005, "largest_splitting_in_those_filled_states_eV": 0.061, "is_clearly_below_other_sorts_of_order": false, "best_other_order_less_best_altermagnet_meV_per_magnetic_atom": 0.1}, "structure": {"cell": {"a": 5.033, "b": 5.16, "c": 9.241, "beta": 121.42}, "sites": [["Li", "4e", 0.2512, 0.0298, 0.7393], ["Cu", "2a", 0, 0, 0], ["Co", "2d", 0.5, 0, 0.5], ["F", "4e", 0.0946, 0.1806, 0.4378], ["F", "4e", 0.2325, 0.6685, 0.412], ["F", "4e", 0.4162, 0.1164, 0.2714]], "relaxed_in": "r²SCAN+U (U = 2.3 eV on Co)", "starting_structure": "a calculated one from the Alexandria database"}, "ground_state": {"method": "r²SCAN+U", "program": "dft", "energy_above_hull_meV_per_atom": 33, "magnetic_order": "antiferromagnetic", "kind_of_order_is_decided_in_this_method": false}, "notes_on_the_results": {"notes": ["It is an altermagnet, of d-wave type. No translation or inversion takes one spin's atoms to the other's, but a twofold screw rotation does. So the two spins' bands are split, with a sign that changes across two surfaces through Γ. Of the orders that were searched, the best that isn't an altermagnet lies within 0.5 meV per Cu or Co atom of it, which is too close to rank. That compares the best order of each sort on the structure and k-points of the search's rougher runs, and so leaves out what each gains by relaxing. An order that alternates from cell to cell is no altermagnet. For each of the 7 distinct ways to double the cell, the one that is most like this order was also run, with no atom moved from this order's own relaxed structure. The lowest of those, which alternates across the (001) planes, lies within 0.5 meV per Cu or Co atom of it, which is too close to rank. The energy that is given for the best other order counts the lowest of the doubled cells too.", "The splittings leave out spin–orbit coupling, and are between each band and the same band of the other spin at its k-point. A mean splitting is over a mesh of 1,009 k-points that is skewed to keep off the planes where symmetry allows no splitting. The largest splitting found in the top 1 eV of the filled states is 0.061 eV, between −1.03 and −0.97 eV from the valence top, at a point near k = (0.24, 0.26, 0.15). Bands are paired in order of energy, which understates a splitting where they cross. Here k is in the reciprocal axes of the conventional cell.", "The remaining notes are on the crystal's structure and ground state.", "The magnetic order is undecided, since the lowest states are too close to rank with confidence.", "The crystal has moments on Cu, which has no U, and in our tests on such compounds the gap in r²SCAN+U was typically a third of HSE06's."]}, "run_times": {"this_property": ["r²SCAN+U single point with band energies, 2 runs (20 atoms, 200 k-points, bands at 252 k-points, spin-polarised): 65 to 70 s each on 16 vCPUs (Intel Xeon).", "r²SCAN+U single point, 8 runs (spin-polarised): from 20 s (20 atoms, 96 k-points) to 49 s (40 atoms, 48 k-points) on 16 vCPUs (Intel Xeon), summing to 4.9 min.", "Together these used 1.9 vCPU-hours."]}}